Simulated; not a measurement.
{"formula": "Sr8Fe8O23", "space_group": "I4/mmm", "property": "magnetic ordering temperature, exchange couplings and magnons", "method": {"name": "r²SCAN linear response, with a classical Monte Carlo", "program": "The DFT code and UppASD 6.0.2"}, "notes": ["These values belong to the calculated collinear order, which may well not be the real one, and another order would have others.", "The spins are turned slightly, with all the electrons free to relax, and the energy is mapped on E = −Σ J e·e over pairs of unit vectors, so a positive J favours parallel spins.", "The response leaves out the U with which the crystal was relaxed.", "The model leaves out anisotropy, which can hold a collinear order against a small gain.", "The Curie–Weiss temperature is much rougher than an ordering temperature, and can have the wrong sign where couplings compete.", "A coupling's neighbours are the number of such pairs that an atom of its first site has, on average.", "An element's sites are numbered as they come in the structure.", "The remaining notes are on the crystal's structure and ground state.", "r²SCAN+U can choose the wrong magnetic order, or give one to a crystal that really has none."], "caution": "Some of these results are doubtful; see the notes after them.", "values": {"curie_temperature_K": null, "mean_field_temperature_K": null, "curie_weiss_temperature_K": 216, "model_keeps_the_order": false, "magnon_bandwidth_meV": null, "mean_spins_with_what_they_induce_μB": {"Fe1": 3.93, "Fe2": 3.75, "Fe3": 4.39}, "chief_couplings": [{"pair": "Fe2–Fe2", "distance_Å": 3.78, "neighbours": 1, "spins": "opposed", "J_meV": -130.8}, {"pair": "Fe2–Fe2", "distance_Å": 3.92, "neighbours": 1, "spins": "opposed", "J_meV": 2.2}, {"pair": "Fe1–Fe1", "distance_Å": 3.85, "neighbours": 2, "spins": "parallel", "J_meV": 55.1}, {"pair": "Fe3–Fe3", "distance_Å": 3.85, "neighbours": 2, "spins": "parallel", "J_meV": 23.1}, {"pair": "Fe3–Fe3", "distance_Å": 7.73, "neighbours": 4, "spins": "parallel", "J_meV": {"from": -10.1, "to": -7.0}}, {"pair": "Fe1–Fe3", "distance_Å": 3.86, "neighbours": 4, "spins": "parallel", "J_meV": 39.3}, {"pair": "Fe1–Fe3", "distance_Å": 5.46, "neighbours": 8, "spins": "parallel", "J_meV": -3.5}, {"pair": "Fe2–Fe3", "distance_Å": 3.86, "neighbours": 2, "spins": "opposed", "J_meV": 14.6}, {"pair": "Fe2–Fe3", "distance_Å": 3.86, "neighbours": 2, "spins": "parallel", "J_meV": 6.5}]}, "structure": {"cell": {"a": 10.93, "c": 7.701}, "sites": [["Sr", "8i", 0.2516, 0, 0], ["Sr", "8j", 0.2416, 0.5, 0], ["Fe", "4d", 0, 0.5, 0.25], ["Fe", "4e", 0, 0, 0.2453], ["Fe", "8f", 0.25, 0.25, 0.25], ["O", "2a", 0, 0, 0], ["O", "4c", 0, 0.5, 0], ["O", "8h", 0.2382, 0.2382, 0], ["O", "16k", 0.1241, 0.6241, 0.25], ["O", "16m", 0.119, 0.119, 0.2791]], "relaxed_in": "r²SCAN+U (U = 2.5 eV on Fe)", "starting_structure": "a measured one from the Crystallography Open Database"}, "measured": ["The measured magnetic order is antiferromagnetic, at low temperature (quoted by Vidya et al., Physical Review B, 2006).", "The measured Néel temperature is 75 K, by neutron diffraction, on a single crystal and a powder (Reehuis et al., arXiv:1207.0921, 2012).", "A real order can be non-collinear, or repeat over a longer distance than any of the few arrangements that are calculated."], "ground_state": {"method": "r²SCAN+U", "program": "dft", "energy_above_hull_meV_per_atom": 2, "magnetic_order": "ferrimagnetic", "kind_of_order_is_decided_in_this_method": false}, "notes_on_the_results": {"notes": ["An oxide or a halide without a gap is often a false metal, whose couplings can be far from the real crystal's.", "In this calculation it is a metal. The moments on O2 (0.17 μB), O3 (0.21 μB), O4 (0.19 μB) and O5 (0.22 μB) count as induced, and not as spins. Induced moments are by Hirshfeld's partitioning.", "All of one atom's couplings add up to: Fe1 +215, Fe2 +118, Fe3 +34.6 meV. In such a sum each counts as positive where it favours this order. The model fades them out between 12 and 24 Å, and each sum is of the faded ones, though the chief couplings are given whole. Couplings that aren't listed change these sums markedly. Pairs that the crystal's symmetry relates have different couplings in this order, which no Heisenberg model on a rigid lattice would give. The couplings are therefore averaged, and then add up to: Fe1 +215, Fe2 +133, Fe3 +41.7 meV. In the model, parallel spins lie 28 meV per spin above this order, with the structure held.", "Cooled in UppASD, the model ends in a spiral or canted state, 8.8 meV per spin below this order. That gain is 14.0% of the cooled state's energy. In that state the Fe1–Fe3 pairs at 3.86 Å that are parallel in this order have a mean cosine of +0.69, and the Fe3–Fe3 pairs at 7.73 Å that are parallel in this order have a mean cosine of −0.02. That is for the averaged couplings. With those that were calculated, a small turn lowers this order's energy markedly, so a canted state or another order may lie lower.", "In a classical Monte Carlo (UppASD) the cooled state orders at 94 K, against 548 K in mean field. Since that state isn't the collinear order that was calculated, neither of its temperatures is given as a value. Couplings from small turns may not hold so far from the calculated order, so they suggest only that turning some spins would lower it. Many other orders have almost the same energy, and the order in which the simulated sample began may only be frozen in, so the Monte Carlo's figure is an upper bound. In a ferrimagnet the Curie–Weiss temperature describes only the susceptibility far above the transition, and says little about the transition itself.", "The response is on a k-mesh of 343 points, with a smearing of 0.1 eV.", "A metal's distant couplings converge slowly. In our test on 142 metals of up to 16 atoms, by the force theorem, a k-mesh 1.5 times as fine, with the couplings faded out by 36 Å, changed the mean-field temperature by a median 1%. It changed those stiffnesses and magnon speeds that we would give as values by a median 3%, and one in ten by over 14%, and it reversed the order's stability against small turns in 9 of the metals.", "The remaining notes are on the crystal's structure and ground state.", "The magnetic order is undecided, since the states that were compared may fill their orbitals differently.", "The Fe ions lie on a symmetry axis and, by a rough count from the net moment, may have their d level partly filled, and no run started from a Jahn–Teller distortion that alternates from ion to ion. So r²SCAN+U could have missed a gap that needs such a distortion, or an order of the orbitals or charges.", "In its magnetic order, a distortion shifts atoms by up to 0.02 Å, which is averaged out in the structure that is given.", "The crystal comes out as a metal with its U, which suits insulators: a U favours moments, and an order of charges or orbitals that would open a gap can be missed."]}, "run_times": {"this_property": ["r²SCAN single point (39 atoms, 32 k-points, spin-polarised, light settings): 38 s on 16 vCPUs (AMD EPYC).", "r²SCAN single point with exchange couplings (39 atoms, 7×7×7 k-mesh, spin-polarised): 20 min on 60 vCPUs (Intel Xeon).", "UppASD, classical Heisenberg Monte Carlo temperature scan with the model's ground state (8 spins and 4,080 couplings per cell, supercells of some thousands of spins): 13 min on 2 vCPUs (AMD EPYC).", "Together these used 20 vCPU-hours."]}}